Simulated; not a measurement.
{"property": "adsorption energy beyond DFT", "adsorbate": "AlMe3", "adsorbate_name": "trimethylaluminium", "adsorbate_formula": "C3H9Al", "surface": "bare θ-TaN(0001), ending in Ta", "series": ["Adsorption of the methylaluminium chlorides on bare θ-TaN(0001), ending in Ta, changing the number of Cl", "Adsorption of compounds of Al on bare θ-TaN(0001), ending in Ta, changing the ligands", "Adsorption of the compounds MMe3 on bare θ-TaN(0001), ending in Ta, changing the central atom M", "Adsorption of AlMe3 on the bare close-packed faces of TiN, TaN and WC, changing the compound"], "definition": "The energy of the slab with one adsorbate, less those of the relaxed clean slab and the free adsorbate, so that a negative one means binding. It has no zero-point, thermal or spin–orbit term.", "slab": "The slab was cut from the bulk crystal, with 7 atomic layers, and Ta outermost on both sides. The lowest 3 are held at the bulk's places. Its cell has 48 Ta and 36 N, and one adsorbate on one side, which is 1.12 per nm².", "structures": "A value beyond DFT is from single points on r²SCAN+rVV10's lattice and structures, and not at its own minimum. The structure with the adsorbate is the lowest found in which it stays whole, from poses that learned potentials proposed. Its Al is bonded to 3 Ta of the surface; 3 of its C are each bonded to 1 Ta of the surface; 3 of its H are each bonded to 1 Ta of the surface.", "methods": {"RPA": "Exact exchange and the RPA's correlation on PBEsol's orbitals, with PAW, cutoffs of 570 eV for the orbitals and 200 eV for the response, and the DFT code's own corrections for that cutoff and for the mesh. It takes the whole slab, without spin, in a cell 24 Å high, with a shifted 2×2 mesh, and the free adsorbate in a box. The slab has Fermi–Dirac smearing of 0.1 eV.", "the functionals": "Plane-wave PAW DFT, with a dipole correction and Gaussian smearing of 0.2 eV, extrapolated to none. r²SCAN+rVV10 relaxed the slabs at a cutoff of 570 eV with a shifted 2×2 mesh, and their energies are single points with a shifted 3×3 mesh. rev-vdW-DF2 and vdW-DF2 each relaxed the lowest structure and its references again, with no search of its own (so a looser form may be lower in it) and with the slab scaled to its own lattice, at 510 eV (570 for vdW-DF2). The free adsorbate is in a box, at Γ with 0.01 eV of smearing, relaxed from a conformer that the learned potential OrbMol chose. The DFT code's cutoffs are the middle of a smooth edge, and its single points have its search for lower electronic states. The slab's runs have no spin."}, "known_errors": {"beyond DFT": "This sort of face and adsorbate is unchecked against measurements. In tests of convergence alone, a finer mesh or a higher response cutoff moved the RPA by 0.01 eV (1%) on average.", "the functionals": "Against 5 measured energies of small molecules on RuO₂, IrO₂ and TiN, r²SCAN+rVV10 failed our check. It missed them by 0.47 eV on average (41% of their mean), mostly binding too strongly. The other methods' errors in the energies were 31% in rev-vdW-DF2, 17% in vdW-DF2 and 36% in RPBE. None of those adsorbates had Al. Against the RPA on its own structures, on Cu, Ru, Mo and TiN, r²SCAN+rVV10 bound molecules more strongly by 0.42 eV on average (44%, in 38 cases), and atoms and radicals by 0.45 eV (12%, in 17). rev-vdW-DF2 did so by 21% and 13%. In 70 random cases, two searches that were at least as thorough as this one differed by over 0.05 eV in five (by up to 1.2 eV, or about 50%), and in a sixth only one of them found a minimum with the molecule whole. So a lower structure is missed in a few per cent or more. In 25 cases, 1.3 to 2 times the area moved the energy by 0.02 eV on average (1%), and 0.19 at most. On ten metallic faces two more held layers moved CO's and O's energies by 0.06 eV on average (2%), and by 0.13 at most."}, "notes": ["θ-TaN has the structure of WC, and isn't the usual hexagonal phase, ε. Barrier films are mostly cubic or amorphous.", "The energies count from a single molecule, but its vapour can be largely dimers or larger clusters, from which it would bind less strongly.", "The energies here count from a higher, metastable form.", "In r²SCAN+rVV10 the search also met a lower product of a reaction, so the whole adsorbate is at best metastable."], "adsorption_energy_eV": {"RPA": -1.9, "r²SCAN+rVV10": -2.59, "rev-vdW-DF2": -2.19, "vdW-DF2": -1.14}, "agreement": "All the methods agree on the sign.", "structure": {"about": "In Å, from the slab's nearest atom, with z along the outward normal.", "cell_ang": [[10.15, 0.0, 0.0], [-5.075, 8.79, 0.0], [0.0, 0.0, 30.0]], "adsorbate": ["Al 0.86 1.50 2.15", "C -0.13 3.18 2.60", "H -0.56 3.95 1.88", "H 0.55 3.79 3.20", "H -1.00 2.90 3.19", "C -0.12 -0.21 2.57", "H -0.56 -0.96 1.84", "H -0.99 0.07 3.17", "H 0.56 -0.83 3.17", "C 2.82 1.48 2.60", "H 3.69 1.49 1.88", "H 3.01 2.37 3.20", "H 3.01 0.58 3.19"], "nearest_atoms_of_the_slab": ["Ta 0.00 0.00 0.00", "Ta 0.00 3.00 0.00", "Ta 2.60 1.50 0.00", "Ta -2.55 -1.43 -0.07", "Ta 0.03 -2.92 -0.07", "Ta -2.54 4.44 -0.07", "Ta 5.12 0.02 -0.07", "Ta 0.03 5.92 -0.07", "Ta 5.11 2.99 -0.07", "N 0.87 1.50 -1.48", "N -1.67 0.03 -1.53", "N 0.87 -1.43 -1.53", "N -1.67 2.97 -1.53", "N 3.41 0.04 -1.53", "Ta -2.55 1.50 -0.08", "Ta 2.58 -1.46 -0.08", "N 0.87 4.43 -1.53", "N 3.41 2.97 -1.53", "Ta 2.57 4.46 -0.08"]}, "run_times": ["the RPA on PBEsol's orbitals, in the DFT code, 2 runs (84 to 97 atoms): 166 to 173 s each on one H100.", "the RPA on PBEsol's orbitals, for the free adsorbate, in the DFT code (13 atoms): 27 s on one H100."]}